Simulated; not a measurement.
{"formula": "V2Ni3B2", "space_group": "Cmmm", "property": "orbital make-up of the electronic states", "method": {"name": "r²SCAN, with Löwdin's projections of the states", "program": "our DFT code", "known_error": "In our tests on 61 crystals, our DFT code and VASP agreed within 0.05 eV on a centre and 1 point on a share nine times in ten, but another choice of orbitals often changes a share by 10 to 60% of itself, and typically moves a centre by 0.1 eV, or by 0.3 for an early metal's d and 0.7 for a metal's p."}, "notes": ["Our DFT code projects the states on free atoms' orbitals, made orthogonal by Löwdin's method, and our own script averages over energy, so counts and shares are approximate.", "A shell's centre is the mean energy of the middle 80% of its filled states, over all its element's atoms, and its marks are the means around their 10% and 90% points. Its count includes its share of the bonds, so a formally empty shell has one too.", "Energies are from the Fermi level, and states are counted down to −12 eV, or −17 for V 3d and B 2p. A shell may have gaps between its marks, so its centre is a mean and needn't be a level. Weight in a distant band can pull a mark far out, and the centre too.", "Densities of states are of both spins, and are converged to about 5%, except beside narrow peaks and in dips. Those at the Fermi level are averaged over about 0.1 eV, so beside a steep edge they take in its tail.", "The rest of the states lies in shells that aren't named, such as most elements' outer s, or in no orbital, as between the atoms. Most metals' empty p shells aren't projected on, so their neighbours' counts and shares take in part of that weight."], "structure": {"cell": {"a": 2.926, "b": 15.192, "c": 3.035}, "sites": [["V", "4i", 0, 0.1721, 0], ["Ni", "2a", 0, 0, 0], ["Ni", "4j", 0, 0.4193, 0.5], ["B", "4j", 0, 0.2807, 0.5]], "relaxed_in": "r²SCAN", "starting_structure": "a calculated one from the Alexandria database"}, "values": {"filled_shells": {"V 3d": {"electrons_per_atom": 3.9, "centre_eV": -2.76, "lower_mark_eV": -6.1, "upper_mark_eV": -0.5}, "Ni 3d": {"electrons_per_atom": 8.8, "centre_eV": -2.06, "lower_mark_eV": -3.8, "upper_mark_eV": -0.5}, "B 2p": {"electrons_per_atom": 2.7, "centre_eV": -5.04, "lower_mark_eV": -9.3, "upper_mark_eV": -2.2}}, "states_at_the_fermi_level_per_eV_per_atom": 0.78, "mean_states_per_eV_per_atom_in_ranges_from_the_fermi_level": {"−1.5 to 0 eV": 1.23, "−0.3 to 0 eV": 0.83, "0 to 0.3 eV": 0.69, "0 to 1.5 eV": 0.74}, "shares_at_the_fermi_level_percent": {"Ni 3d": 46, "V 3d": 44, "B 2p": 3, "the rest": 7}, "states_at_the_fermi_level_per_eV_per_atom_of_its_element": {"V 3d": 1.19, "Ni 3d": 0.84, "B 2p": 0.084}}, "ground_state": {"method": "r²SCAN", "program": "our DFT code", "energy_above_hull_meV_per_atom": 82, "magnetic_order": "none"}, "notes_on_the_results": {"notes": ["Within 1.5 eV of the Fermi level the density of states, per eV and atom and averaged over about 0.1 eV, is highest (1.71) at −1.00 eV. It stays above half of that from −1.38 to −0.18 eV. Within 1.5 eV of the Fermi level it is lowest (0.55) at the upper end of that range."]}, "run_times": {"this_property": ["Our DFT code, r²SCAN single point with density of states (7 atoms, 12×12×12 k-mesh, 11,638-point k-mesh for the density of states): 34 s on 16 vCPUs (AMD EPYC)."]}}